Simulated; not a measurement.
{"formula": "Ba2BiV3O11", "space_group": "P2_1/c", "property": "refractive index and optical absorption", "method": {"name": "r²SCAN by independent particles, moved to HSE06's gap, without excitons, local fields, phonons or spin–orbit coupling", "program": "dft", "known_error": "In our tests on 54 crystals with direct gaps over 1.2 eV, it missed the refractive index measured below the gap by 3% on average, while Abbe numbers were about a quarter too high, and absorption near the edge was often only half the measured."}, "notes": ["If p, d or f levels of Bi form a band edge, spin–orbit coupling mixes them, which can brighten a weak or forbidden transition, though not one that parity forbids.", "The onsets share the error of HSE06's gap. In our tests on 35 oxides of early transition metals to which it gave over 4 eV, HSE06's gap was always wider than the measured one, mostly an edge of absorption, by 1.0 eV on average.", "The remaining notes are on the crystal's structure and ground state.", "A real form can lie above another if it is made at high pressure or temperature. DFT can also misrank two forms, as r²SCAN puts rutile above anatase, and hcp Co above bcc.", "With spin–orbit coupling a gap in r²SCAN is usually too narrow, so it needn't be nearer the real one than the gap without."], "caution": "Some of these results are doubtful; see the notes after them.", "values": {"refractive_index_at_long_wavelengths": 2.04, "electronic_permittivity": 4.17, "refractive_index_at_589_nm": 2.1, "refractive_index_at_589_nm_by_polarisation": {"along b": 2.06, "perpendicular to the bc plane": 2.1, "along c": 2.14}, "birefringence_at_long_wavelengths": 0.069, "birefringence_at_589_nm": 0.08, "abbe_number": 24, "onset_of_direct_absorption_at_1_per_μm_eV": 4.46, "onset_above_band_gap_eV": 0.08, "onset_of_direct_absorption_at_10_per_μm_eV": 4.5, "direct_absorption_at_589_nm_per_μm": 0, "efficiency_of_an_ideal_solar_cell_0.5_μm_thick_by_direct_absorption_percent": 0.0}, "structure": {"cell": {"a": 5.706, "b": 7.755, "c": 24.716, "beta": 103.13}, "sites": [["Ba", "4e", 0.114, 0.265, 0.3662], ["Ba", "4e", 0.2259, 0.7565, 0.9737], ["Bi", "4e", 0.5073, -0.0016, 0.7455], ["V", "4e", 0.0595, 0.7664, 0.2986], ["V", "4e", 0.3169, 0.016, 0.5913], ["V", "4e", 0.3502, 0.0234, 0.0922], ["O", "4e", 0.1716, 0.5414, 0.8208], ["O", "4e", 0.0485, 0.549, 0.0556], ["O", "4e", 0.0866, 0.5612, 0.5589], ["O", "4e", 0.0712, 0.6315, 0.3513], ["O", "4e", 0.2397, 0.2888, 0.2422], ["O", "4e", 0.2416, 0.699, 0.2538], ["O", "4e", 0.3344, 0.2543, 0.0837], ["O", "4e", 0.3285, 0.557, 0.1572], ["O", "4e", 0.4757, 0.0738, 0.4379], ["O", "4e", 0.4322, 0.5537, 0.6582], ["O", "4e", 0.4484, 0.0469, 0.9422]], "relaxed_in": "r²SCAN", "starting_structure": "a measured one from the Crystallography Open Database"}, "ground_state": {"method": "r²SCAN", "program": "dft", "energy_above_hull_meV_per_atom": 14, "magnetic_order": "none"}, "notes_on_the_results": {"notes": ["Every transition is moved up by 0.98 eV, which makes the least direct gap 4.46 eV, as in HSE06. The band gap in HSE06 is 4.38 eV, and without phonons nothing is absorbed between the two.", "The transition across r²SCAN's least direct gap, at Γ, is weak: its Kane energy 2|p|²/m is 0.32 eV, as a mean over polarisations. That is summed over the 2 transitions within about 0.03 eV of the lowest. The first transition at that point whose mean Kane energy is 1 eV or more lies 0.34 eV higher. But absorption is strong just above that gap, so the transition across the least direct gap doesn't describe the edge.", "The polarisations' onsets lie close together: their spread, from where one reaches 1 per μm to where all do, is 0.05 eV.", "Up to 11 eV, the mean ε₂, smoothed by 0.1 eV, has peaks of 4.7 at 6.0 eV and 5.6 at 8.5 eV.", "Spin–orbit coupling, which is left out, narrows the least direct gap by 0.30 eV, and may move the onsets by as much.", "The remaining notes are on the crystal's structure and ground state.", "The crystal's relaxation moved far from the starting structure.", "The crystal lies 14 meV per atom above another structure of this formula, one from the Materials Project in space group P2_1/c too but with its atoms arranged differently.", "The ground state's band edges weren't searched for again with spin–orbit coupling, so its gap with that may be too wide.", "Without spin–orbit coupling, a wide gap in r²SCAN of an oxide of Bi is typically within about 10% of the measured edge of absorption."]}, "run_times": {"this_property": ["HSE06 single point with band energies (68 atoms, 9 k-points, bands at 7 k-points): 74 s on 32 vCPUs (AMD EPYC).", "r²SCAN single point with independent-particle optics (68 atoms, 16 k-points, 8-point k-mesh for the optics, 598 bands, k·p interpolation between the k-points): 2.6 min on 16 vCPUs (AMD EPYC).", "r²SCAN single point with independent-particle optics (68 atoms, 16 k-points, 1 k-point for the optics, 210 empty bands): 70 s on 16 vCPUs (AMD EPYC).", "Together these used 1.7 vCPU-hours."]}}